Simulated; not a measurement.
{"reaction": "[MnO₄]⁻ + e⁻ ⇌ [MnO₄]²⁻", "what": "Reduction of Mn(VII) with only water's ligands, at a net charge of −1, to Mn(VI), with no proton", "about": "An equilibrium in water at 25 °C and infinite dilution, of the sort that decides what wet etches, cleans and polishes dissolve and keep in solution. A complex here has one central atom, and is given in its lowest form found, with whatever number of bound waters that has. Ions and ligands are crossed to fill series, so many of these species would really precipitate, polymerise or react further, or form too slowly to be seen, and none of that is considered.", "series": ["Reduction of M(VII) with only water's ligands, at a net charge of −1, to M(VI), with no proton", "Reduction of Mn(VII) with only water's ligands, at a net charge of q, to Mn(VI), with no proton"], "method": {"solvent": "There are two models of the water, both inside a continuum. The fuller one gives each solute 12 explicit outer waters, beyond any that are bound to its centre. The other has no outer waters. The continuum has no hydrogen bonds, and hydrates small or highly charged ions too weakly, so without outer waters a reaction that neutralises charge is often too favourable by many powers of ten.", "structures": "The learned potential OrbMol-v2, with a cheap continuum and corrections from DFT, searched the number of bound waters, the donors, the protons' places, the shape and the conformation. The lowest forms were then relaxed in B3LYP-D4 by PySCF, in C-PCM water with SMD's radii, with def2-SVP on H to F, def2-TZVP on heavier atoms (less the main groups' f functions), and diffuse functions on N, chalcogens and halogens. They were ranked by their free energy in ωB97M-V, the main method, less 8 kJ/mol for each bound water, which is our estimate of its gain from outer waters. The lowest was given outer waters, as were any close second and any likely form with one or two more bound waters, which may last only among outer ones. The lowest of those was then taken, by that method and the potential's vibrations, or by DFT's own where those were in doubt. It's used in every method. The model with no outer waters uses the form from which that cluster was begun, which needn't be its own lowest. Except under its clusters, a species is described below as it is with no outer waters.", "outer_waters": "The learned potential searched about 250 arrangements of the outer waters on that form, and B3LYP-D4 relaxed the whole of the likeliest cluster in which the solute keeps its protons and ligands. Its vibrations are from one-sided differences of DFT's forces, less the potential's estimate of their anharmonic error. A solute X has the chemical potential of X(H₂O)₁₂, less that of (H₂O)₁₂ at a twelfth of the liquid's concentration. One minimum so stands for the liquid's many arrangements. Bound waters may come off as it relaxes, which leaves more than 12 outer ones, and those further ones are subtracted at water's own chemical potential. The solute's conformation isn't searched again among the waters, so it may keep an inner hydrogen bond that they would really open. A free ligand, or an ion with only water's ligands, usually has the mean of two or three independent searches. Any CCSD(T) value with outer waters is ωB97M-V's, plus what CCSD(T) changes in the reaction without them, in which each proton is for this counted as H₃O⁺ less H₂O. There is none if a species has another form among the waters.", "free_energies": "All methods share the terms for nuclear motion: a rigid rotor with B3LYP-D4's unscaled harmonic vibrations, from differences of its forces, with Grimme's free-rotor entropy for modes under about 100 cm⁻¹. Small imaginary wavenumbers, which waters' nearly free turns often give, count as real. The terms include the spin's multiplicity and the symmetry number, which for a complex and its clusters is that of its donors on the nearest ideal polyhedron, halved if it's chiral and its ligand isn't. A linear complex has the whole molecule's, if that is larger. Other forms, conformers and orbital degeneracy aren't counted. Solutes are at 1 mol/L, and water is the pure liquid.", "stand_ins": "So it searched again, with a closed-shell element standing in for the centre, for the forms and outer waters of [MnO₄]⁻, and for the forms and outer waters of [MnO₄]²⁻. DFT relaxed both results with the real element, and the second was taken if it was clearly lower or a new form.", "energies": "Final energies are single points by PySCF, in the def2-TZVPD basis with density fitting, in SMD's continuum of water at 25 °C, with SMD18's radii for Br and I and at least 2 Å for each metal. Elements past Kr have def2's scalar-relativistic core potentials, and there is no other relativity, no spin–orbit coupling and no counterpoise correction. The second continuum is C-PCM, with 1.2 times the van der Waals radii (1.32 Å for H, and at least 2.4 Å for metals) and no surface tensions. The values in a vacuum are on the same structures. There most ions with two or more negative charges don't bind their last electrons, which only the basis holds in. Open shells are unrestricted. Several fillings of the centre's open shell were tried where its levels lie close.", "water": "With outer waters, a water molecule's chemical potential is the step from (H₂O)₁₂ to (H₂O)₁₃, by the means of about 16 searches of each. Without them, it's that of one molecule in the continuum, at 55.34 mol/L.", "protons": "With outer waters, the proton's chemical potential is calculated, as the step from (H₂O)₁₂ to H⁺(H₂O)₁₂. Without them it isn't calculated: its hydration free energy is −1112.5 kJ/mol, which Tissandier and colleagues derived from measurements (as given by Kelly, Cramer and Truhlar, J. Phys. Chem. B 111, 408).", "electrons": "The electron is at the standard hydrogen electrode, with H₂ gas at 1 bar calculated in the same method.", "properties": "Charges, spins and Wiberg's bond orders are of ωB97M-V's orbitals in SMD, in intrinsic atomic orbitals that are built on the free atoms' Hartree–Fock orbitals. The frontier levels are that calculation's too, where the lowest empty one is often a diffuse state, and the dipole is about the centre of mass.", "tests": "Of 464 species that were searched again with twice the starts, 13 came out over 14 kJ/mol lower with outer waters, which is 2.5 powers of ten in a constant, and 13 as much higher. The largest fall was 25 kJ/mol. Of 925 searches of outer waters on ions that had several, 1 ended over 25 kJ/mol above their middle one, or the lower of two. Such a stray is left out, but wouldn't be noticed in a complex with a ligand, which nearly always has only one. In 189 reactions with no outer waters, ωB97M-V/def2-QZVPPD was 2.9 kJ/mol from the main method on average (4.2% of their free energies' mean size). In 189 reactions with no outer waters, ωB97M-V by Psi4 was 0.9 kJ/mol from the main method on average (1.3% of their free energies' mean size).", "runs": "The runs below include those on rival forms, whose warnings needn't apply to the forms that are used."}, "results": [{"model": "with 12 outer waters", "equation": "[MnO₄]⁻ + e⁻ ⇌ [MnO₄]²⁻", "known_error": "Against 76 potentials that were measured, or follow from measured constants, ωB97M-V's values with 12 outer waters were 0.20 V off on average (34% of their mean size), with a mean error of +0.12. The other methods' average misses were: PBE0-D3(BJ) 0.19, r²SCAN-D4 0.31, CCSD(T) 0.08 (on 12). Between like-charged cases that differ only in the ion or the ligand, the 104 changes were off by 35% of their measured mean size, and 96% of the 83 of 0.2 V or more had the right sign. Within one oxidation state, the 46 changes were off by 14% of their measured mean size, and 100% of the 35 of 0.2 V or more had the right sign. The check of ωB97M-V, whose marks were 0.3 V, 50% and 85%, was passed. For the 4 with this case's charges, the mean error was +0.44. For the 47 with only water's ligands, the mean error was +0.14, with a standard deviation of 0.27. Too few have this ion to give an error for those.", "scatter": "Independent searches of one solute's outer waters scatter by about 6 kJ/mol, which here is a standard deviation of about 0.05 in the value.", "standard potential against the hydrogen electrode, in V": {"ωB97M-V": 1.31, "PBE0-D3(BJ)": 1.2, "r²SCAN-D4": 0.63}, "agreement": "The 3 methods agree in sign, and span 0.68, or 52% of ωB97M-V's value. They share the structures and the model of the water, whose errors aren't in that spread."}, {"model": "with no outer waters", "equation": "[MnO₄]⁻ + e⁻ ⇌ [MnO₄]²⁻", "known_error": "Against 76 potentials that were measured, or follow from measured constants, ωB97M-V's values with no outer waters were 0.47 V off on average (83% of their mean size), with a mean error of +0.43. The other methods' average misses were: PBE0-D3(BJ) 0.36, r²SCAN-D4 0.27, LC-ωPBE-D3(BJ) 0.44, CCSD(T) 0.29 (on 12). Between like-charged cases that differ only in the ion or the ligand, the 104 changes were off by 29% of their measured mean size, and 99% of the 83 of 0.2 V or more had the right sign. Within one oxidation state, the 46 changes were off by 18% of their measured mean size, and 100% of the 35 of 0.2 V or more had the right sign. The check of ωB97M-V, whose marks were 0.3 V, 50% and 85%, was missed. For the 4 with this case's charges, the mean error was +0.18. For the 47 with only water's ligands, the mean error was +0.43, with a standard deviation of 0.37. Too few have this ion to give an error for those.", "standard potential against the hydrogen electrode, in V": {"ωB97M-V": 1.02, "PBE0-D3(BJ)": 0.7, "r²SCAN-D4": 0.11, "LC-ωPBE-D3(BJ)": 0.79}, "agreement": "The 4 methods agree in sign, and span 0.91, or 89% of ωB97M-V's value. They share the structures and the model of the water, whose errors aren't in that spread.", "in_another_continuum": {"ωB97M-V in C-PCM": 0.57}}], "free_energy's_parts_kJ_per_mol, with H₂ as the reductant": {"ωB97M-V energy in a vacuum": 1767.6, "ωB97M-V SMD solvation": -726.9, "the protons' cited hydration": -1112.5, "B3LYP-D4 nuclear motion, with spin and symmetry": -26.7, "total with no outer waters": -98.5, "ωB97M-V change to the model with outer waters": -28.4, "total with 12 outer waters": -126.9}, "species": [{"species": "[MnO₄]⁻", "spin": "singlet", "coordination_number": 4, "shape": "tetrahedral", "bonds_to_the_centre": [{"donor": "O", "B3LYP-D4_lengths_Å": [1.596, 1.596, 1.596, 1.596], "ωB97M-V_bond_orders": [1.39, 1.39, 1.39, 1.39]}], "ωB97M-V_charges_e": {"Mn": 1.51, "O, on average": -0.63}, "ωB97M-V_levels_eV": {"highest filled": -10.58, "lowest empty": -1.55}, "ωB97M-V_dipole_D": 0.0, "ωB97M-V_SMD_solvation_energy_kJ_per_mol": -238.8, "B3LYP-D4_zero_point_energy_kJ_per_mol": 34.2, "B3LYP-D4_symmetric_stretch_of_the_bonds_to_the_centre_cm⁻¹": 937, "symmetry_number": 12, "searched": {"relaxations by the learned potential": 528, "constitutions ranked by DFT": 8, "forms that DFT began to relax": 6}, "B3LYP-D4_harmonic_wavenumbers_cm⁻¹": "363 364 407 408 408 936 943 943 943", "B3LYP-D4_atoms_Å": "Mn 0.000 0.000 0.000; O 0.831 0.962 -0.966; O 0.962 -0.568 1.140; O -1.193 0.821 0.671; O -0.598 -1.214 -0.846", "its_clusters_with_outer_waters": [{"hydrogen_bonds_given_to_the_outer_waters": 0, "hydrogen_bonds_taken_from_them": 4, "ωB97M-V_charge_on_them_e": -0.14, "B3LYP-D4_bonds_to_the_centre_Å": {"O": [1.587, 1.596, 1.596, 1.601]}, "ωB97M-V_chemical_potential_less_that_with_no_outer_waters_kJ_per_mol": 23.6}, {"hydrogen_bonds_given_to_the_outer_waters": 0, "hydrogen_bonds_taken_from_them": 4, "ωB97M-V_charge_on_them_e": -0.15, "B3LYP-D4_bonds_to_the_centre_Å": {"O": [1.586, 1.597, 1.599, 1.599]}, "ωB97M-V_chemical_potential_less_that_with_no_outer_waters_kJ_per_mol": 20.8}, {"hydrogen_bonds_given_to_the_outer_waters": 0, "hydrogen_bonds_taken_from_them": 4, "ωB97M-V_charge_on_them_e": -0.14, "B3LYP-D4_bonds_to_the_centre_Å": {"O": [1.588, 1.593, 1.598, 1.603]}, "ωB97M-V_chemical_potential_less_that_with_no_outer_waters_kJ_per_mol": 20.5}], "the_first_cluster's_B3LYP-D4_atoms_Å": "Mn 0.000 0.000 0.000; O 1.490 0.519 0.275; O -0.597 -0.611 1.348; O -0.909 1.222 -0.478; O 0.032 -1.116 -1.128; O 0.037 2.919 3.551; H -0.711 2.803 2.906; H -0.380 3.149 4.395; O 3.968 2.910 -2.058; H 4.891 3.181 -1.936; H 3.529 3.096 -1.191; O -1.218 5.355 0.798; H -1.128 5.422 -0.165; H -0.291 5.258 1.140; O 1.469 -1.327 3.214; H 2.184 -1.676 2.624; H 0.713 -1.169 2.617; O 3.615 0.179 -1.636; H 3.782 1.121 -1.875; H 2.785 0.213 -1.123; O 1.217 4.893 1.951; H 1.727 4.313 1.337; H 0.863 4.266 2.621; O 2.635 3.126 0.343; H 3.286 2.806 1.018; H 2.050 2.351 0.229; O 4.209 1.984 2.254; H 3.491 1.715 2.897; H 4.859 2.485 2.770; O 2.224 1.234 3.877; H 1.423 1.787 3.733; H 1.951 0.311 3.650; O 5.024 -0.206 0.739; H 4.772 0.575 1.284; H 4.610 -0.043 -0.141; O -1.924 2.827 1.672; H -1.761 3.729 1.304; H -1.637 2.225 0.959; O 3.485 -2.279 1.618; H 3.113 -2.671 0.814; H 4.050 -1.527 1.297"}, {"species": "[MnO₄]²⁻", "spin": "doublet", "spins_tried": ["doublet"], "ωB97M-V_⟨S²⟩": 0.776, "coordination_number": 4, "shape": "tetrahedral", "bonds_to_the_centre": [{"donor": "O", "B3LYP-D4_lengths_Å": [1.642, 1.642, 1.642, 1.642], "ωB97M-V_bond_orders": [1.25, 1.25, 1.25, 1.25]}], "ωB97M-V_charges_e": {"Mn": 1.52, "O, on average": -0.88}, "ωB97M-V_spin_on_the_centre": 0.93, "ωB97M-V_levels_eV": {"highest filled": -8.507, "lowest empty": -0.791}, "ωB97M-V_dipole_D": 0.0, "ωB97M-V_SMD_solvation_energy_kJ_per_mol": -965.7, "B3LYP-D4_zero_point_energy_kJ_per_mol": 28.2, "B3LYP-D4_symmetric_stretch_of_the_bonds_to_the_centre_cm⁻¹": 863, "symmetry_number": 12, "searched": {"relaxations by the learned potential": 660, "constitutions ranked by DFT": 10, "forms that DFT began to relax": 7}, "B3LYP-D4_harmonic_wavenumbers_cm⁻¹": "62 276 306 343 379 790 821 863 869", "B3LYP-D4_atoms_Å": "Mn 0.000 0.000 0.000; O -0.290 -1.591 -0.283; O 1.598 0.252 0.280; O -0.855 0.471 1.320; O -0.453 0.867 -1.319", "its_clusters_with_outer_waters": [{"hydrogen_bonds_given_to_the_outer_waters": 0, "hydrogen_bonds_taken_from_them": 7, "ωB97M-V_charge_on_them_e": -0.49, "B3LYP-D4_bonds_to_the_centre_Å": {"O": [1.608, 1.62, 1.667, 1.669]}, "ωB97M-V_chemical_potential_less_that_with_no_outer_waters_kJ_per_mol": -11.7}, {"hydrogen_bonds_given_to_the_outer_waters": 0, "hydrogen_bonds_taken_from_them": 8, "ωB97M-V_charge_on_them_e": -0.51, "B3LYP-D4_bonds_to_the_centre_Å": {"O": [1.637, 1.639, 1.64, 1.641]}, "ωB97M-V_chemical_potential_less_that_with_no_outer_waters_kJ_per_mol": -13.7}, {"hydrogen_bonds_given_to_the_outer_waters": 0, "hydrogen_bonds_taken_from_them": 9, "ωB97M-V_charge_on_them_e": -0.54, "B3LYP-D4_bonds_to_the_centre_Å": {"O": [1.633, 1.635, 1.636, 1.656]}, "ωB97M-V_chemical_potential_less_that_with_no_outer_waters_kJ_per_mol": -16.0}], "the_first_cluster's_B3LYP-D4_atoms_Å": "Mn 0.000 0.000 0.000; O -0.277 -1.406 -0.856; O 1.642 0.287 -0.022; O -0.472 -0.207 1.523; O -0.747 1.227 -0.749; O 1.833 -2.302 -2.318; H 1.066 -2.054 -1.737; H 2.206 -1.419 -2.554; O -3.761 -2.414 -2.847; H -2.914 -2.001 -3.153; H -3.791 -3.277 -3.286; O 0.063 3.422 2.266; H 0.908 3.192 1.811; H 0.225 4.292 2.659; O 2.535 0.367 -2.626; H 1.709 0.698 -3.047; H 2.312 0.399 -1.664; O 3.344 -1.440 1.291; H 3.483 -2.173 0.652; H 2.717 -0.836 0.829; O -3.955 -0.525 1.157; H -3.528 -1.263 0.653; H -4.886 -0.781 1.226; O -0.014 1.253 -3.461; H -0.250 1.401 -2.518; H -0.482 0.412 -3.655; O -1.352 -1.235 -3.400; H -0.999 -1.274 -2.478; H -0.787 -1.873 -3.896; O -2.705 -2.536 -0.245; H -1.815 -2.149 -0.435; H -3.142 -2.565 -1.126; O 0.429 -3.034 -4.544; H 0.878 -2.677 -5.326; H 1.031 -2.824 -3.785; O 2.365 2.691 0.918; H 2.117 1.789 0.578; H 3.119 2.537 1.507; O 3.612 -3.497 -0.625; H 2.993 -3.091 -1.285; H 4.477 -3.498 -1.061"}], "run_times": ["a search by a learned potential (OrbMol-v2, with a cheap continuum), with single points by B3LYP-D4 in C-PCM water in PySCF, 3 runs (3 to 8 atoms): 18 to 89 s each on 8 vCPUs (AMD EPYC).", "relaxation of the likeliest forms by B3LYP-D4 in C-PCM water, in PySCF, 6 runs (3 to 5 atoms): 17 to 151 s each on 4 vCPUs (AMD EPYC, Intel Xeon).", "a search by a learned potential (OrbMol-v2, with a cheap continuum), with single points and forces by B3LYP-D4 in C-PCM water in PySCF, 3 runs (8 atoms): 87 to 115 s each on 8 vCPUs (AMD EPYC).", "a search by a learned potential (OrbMol-v2, with a cheap continuum and a closed-shell stand-in for the centre), with single points and forces by B3LYP-D4 in C-PCM water in PySCF, 4 runs (8 atoms): 54 to 93 s each on 8 vCPUs (AMD EPYC, Intel Xeon).", "vibrations by B3LYP-D4 in C-PCM water, in PySCF, 4 runs (2 to 5 atoms): 5 to 193 s each on 4 vCPUs (AMD EPYC).", "def2-TZVPD single points in PySCF, in four functionals in SMD water, and in ωB97M-V also in C-PCM and a vacuum, 5 runs (2 to 5 atoms): 5 to 186 s each on 4 vCPUs (AMD EPYC, Intel Xeon).", "a search of outer waters by a learned potential (OrbMol-v2, with a cheap continuum), 6 runs (41 atoms): 687 to 843 s each on 32 vCPUs (AMD EPYC).", "relaxation with outer waters by B3LYP-D4 in C-PCM water, in PySCF, 12 runs (41 atoms): 792 to 4,315 s each on 16 vCPUs (AMD EPYC, Intel Xeon).", "a search of outer waters by a learned potential (OrbMol-v2, with a cheap continuum), with a closed-shell stand-in for the centre, 6 runs (41 atoms): 682 to 987 s each on 32 vCPUs (AMD EPYC, Intel Xeon).", "vibrations with outer waters by B3LYP-D4 in C-PCM water, in PySCF, 9 runs (41 atoms): 1,036 to 3,205 s each on 32 vCPUs (AMD EPYC, Intel Xeon).", "def2-TZVPD single points in PySCF, in three functionals in SMD water, 6 runs (41 atoms): 855 to 1,213 s each on 16 vCPUs (AMD EPYC, Intel Xeon).", "relaxation by B3LYP-D4 in C-PCM water, in PySCF (2 atoms): 17 s on 4 vCPUs (AMD EPYC)."]}